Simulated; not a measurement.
{"formula": "Nb2VO6", "space_group": "P4_2/mnm", "property": "magnetic ground state among collinear orders", "method": {"name": "r²SCAN+U (U = 1 eV on V)", "program": "dft", "known_error": "On oxides and halides with a U in our tests, it told rightly whether a magnet has a net moment or is an antiferromagnet in 158 of 184, missed measured ordered moments by 0.3 μB on average, and gave an order to 10 of 11 that really have none. Its competing phases and elements may have used one too. Put on one zero, their energies agreed within 0.13 meV per atom in nine of ten, but about one magnetic run in fifty ended in another state."}, "notes": ["The moments are spins alone, and a site's is that within a sphere whose radius is about 0.4 of its atom's shortest bond.", "In our tests on oxides, the gap in r²SCAN with a U missed measured ones by 0.5 eV on average, and was about as often too wide as too narrow."], "caution": "Some of these results are doubtful; see the notes after them.", "structure": {"cell": {"a": 4.778, "c": 9.104}, "sites": [["Nb", "4e", 0, 0, 0.3302], ["V", "2a", 0, 0, 0], ["O", "4f", 0.3111, 0.3111, 0], ["O", "8j", 0.2966, 0.2966, 0.3259]], "relaxed_in": "r²SCAN+U (U = 1 eV on V)", "starting_structure": "a guess, made by putting other elements into another crystal's structure, and relaxing or resizing it with learned potentials"}, "values": {"magnetic_order": "antiferromagnetic", "kind_of_order_is_decided_in_this_method": true, "net_moment_μB_per_formula_unit": 0.0, "site_moments_μB": {"V": [2.04, -2.04]}, "list_of_orders": [{"order": "the ground state's order (spins opposed in half of the V–V pairs at 4.78 Å and half at 5.67 Å)", "energy_meV_per_magnetic_atom": -12.7}, {"order": "spins opposed in none of the V–V pairs at 4.78 Å and all at 5.67 Å", "energy_meV_per_magnetic_atom": -1.8}, {"order": "spins opposed in none of the V–V pairs at 4.78 Å and half at 5.67 Å", "energy_meV_per_magnetic_atom": -1.6}, {"order": "parallel spins", "energy_meV_per_magnetic_atom": 0}, {"order": "spins opposed in all of the V–V pairs at 4.78 Å and half at 5.67 Å", "energy_meV_per_magnetic_atom": 5.1}]}, "ground_state": {"method": "r²SCAN+U", "program": "dft", "energy_above_hull_meV_per_atom": 0}, "notes_on_the_results": {"notes": ["By their coarse meshes of k-points, the list's energies can be several meV off.", "Spins are opposed in half of the V–V pairs at 4.78 Å and in half at 5.67 Å. The spins form (100) layers 2.4 Å apart, two up and two down.", "This is the lowest state found from six collinear starts. The list's distances and energies, per V, are from rougher runs with fewer k-points, on the structure relaxed from parallel spins. With the full k-points, and relaxed only where that promised a gain, this state lies 12.6 meV per V below parallel spins. Relaxing this order promised next to no gain, so its structure is the one to which the parallel start relaxed. The list leaves out the state without moments, which lies at +1928. In the list, the state at 0 is a metal.", "The electrons with a U may settle in several states, and this is the lowest that a search found in this cell."]}}